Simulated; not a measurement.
{"series": "Ions by the loss of Cp from HfCp2Brₙ, in the gas", "what_changes": "the number of Br ligands, n", "about": "These values are gathered from the members' own records, and the series may have further members that aren't given here. A pair of members is compared in the methods that have both. The methods disagree on it if two put it in opposite orders, each by more than any stated margin, and it's otherwise too close to tell if one is within that margin. Signs are counted likewise. A percentage is null where the mean size is within the margin. Agreement between methods doesn't show that they're right.", "quantities": [{"quantity": "the threshold at 0 K of dissociative attachment, with the electron on what is lost, in eV", "methods_and_checks": ["A threshold is the least energy that an electron has to bring for the parts at rest, with no barrier or resonance calculated, and a negative one means that the step gives out energy. Single points in PySCF, in a triple-zeta basis with diffuse functions (quadruple zeta for CCSD(T)), on ωB97X-D3(BJ) structures, with a shared spin–orbit shift and, unless the value is vertical, zero-point energy. A member may never have been made. Each ion has the lowest form that any start reached. Other isomers weren't searched for, and may lie lower. Thresholds of attachment aren't checked against measurements."], "members": [{"member": "e⁻ + HfCp2 → HfCp + Cp⁻", "note": "The singlet of HfCp2 lies too close to its triplet to be sure of its spin. In the reference determinant of B2GP-PLYP-D3(BJ), HfCp is a mixture of spins (⟨S²⟩ is 1.14, against 0.75 for a pure doublet), which makes B2GP-PLYP-D3(BJ) less sure.", "ωB97M-V": 2.73, "PBE0-D3(BJ)": 2.91, "r²SCAN-D4": 2.96, "B2GP-PLYP-D3(BJ)": 2.94}, {"member": "e⁻ + HfCp2Br → HfCpBr + Cp⁻", "note": "The methods disagree on the spin of HfCpBr: the triplet is lower in r²SCAN-D4, by up to 0.04 eV. The relaxed HfCpBr is taken as the singlet in every method. In ωB97M-V, HfCpBr is a mixture of spins (⟨S²⟩ is 0.48, against 0.00 for a pure singlet), and no energy is corrected for that.", "ωB97M-V": 2.78, "PBE0-D3(BJ)": 2.85, "r²SCAN-D4": 2.83, "B2GP-PLYP-D3(BJ)": 2.96}, {"member": "e⁻ + HfCp2Br2 → HfCpBr2 + Cp⁻", "ωB97M-V": 2.24, "PBE0-D3(BJ)": 2.16, "r²SCAN-D4": 2.03, "B2GP-PLYP-D3(BJ)": 2.38}], "agreement": {"margin": 0.05, "all methods": {"on_each_member's_sign": {"agree": 3, "disagree": 0}, "on_each_pair's_order": {"agree": 2, "disagree": 0, "too_close_to_tell": 1}}, "PBE0-D3(BJ) against ωB97M-V": {"on_each_member's_sign": {"agree": 3, "disagree": 0}, "on_each_pair's_order": {"agree": 2, "disagree": 0, "too_close_to_tell": 1}, "mean_difference": 0.0567, "mean_absolute_difference_as_percent_of_the_mean_size": 4.3, "mean_absolute_difference_in_changes_between_members_as_percent_of_their_mean_size": 48.1}, "r²SCAN-D4 against ωB97M-V": {"on_each_member's_sign": {"agree": 3, "disagree": 0}, "on_each_pair's_order": {"agree": 2, "disagree": 0, "too_close_to_tell": 1}, "mean_difference": 0.0233, "mean_absolute_difference_as_percent_of_the_mean_size": 6.3, "mean_absolute_difference_in_changes_between_members_as_percent_of_their_mean_size": 81.5}, "B2GP-PLYP-D3(BJ) against ωB97M-V": {"on_each_member's_sign": {"agree": 3, "disagree": 0}, "on_each_pair's_order": {"agree": 2, "disagree": 0, "too_close_to_tell": 1}, "mean_difference": 0.177, "mean_absolute_difference_as_percent_of_the_mean_size": 6.8, "mean_absolute_difference_in_changes_between_members_as_percent_of_their_mean_size": 13.0}}}, {"quantity": "the threshold at 0 K of dissociative ionisation, in eV", "methods_and_checks": ["A threshold is the least energy that an electron has to bring for the parts at rest, with no barrier or resonance calculated, and a negative one means that the step gives out energy. Single points in PySCF, in a triple-zeta basis with diffuse functions (quadruple zeta for CCSD(T)), on ωB97X-D3(BJ) structures, with a shared spin–orbit shift and, unless the value is vertical, zero-point energy. A member may never have been made. Each ion has the lowest form that any start reached. Other isomers weren't searched for, and may lie lower. The check that follows covers only the members that are marked as within it. On 16 measured thresholds of dissociative ionisation (of halomethanes, three hydrides and three carbonyls), ωB97M-V is off by a mean of 0.25 eV (2.1%), which passes the limit of 3% that was set beforehand, as do its trends."], "members": [{"member": "e⁻ + HfCp2 → HfCp⁺ + Cp + 2 e⁻", "note": "The methods disagree on the spin of HfCp⁺: the triplet is lower in PBE0-D3(BJ) and r²SCAN-D4, by up to 0.08 eV. The relaxed HfCp⁺ is taken as the singlet in every method. The singlet of HfCp2 lies too close to its triplet to be sure of its spin. Its own record has more doubts.", "ωB97M-V": 10.48, "PBE0-D3(BJ)": 10.55, "r²SCAN-D4": 10.55, "B2GP-PLYP-D3(BJ)": 10.71}, {"member": "e⁻ + HfCp2Br → HfCpBr⁺ + Cp + 2 e⁻", "ωB97M-V": 11.09, "PBE0-D3(BJ)": 10.96, "r²SCAN-D4": 10.91, "B2GP-PLYP-D3(BJ)": 11.21}, {"member": "e⁻ + HfCp2Br2 → HfCpBr2⁺ + Cp + 2 e⁻", "ωB97M-V": 10.71, "PBE0-D3(BJ)": 10.57, "r²SCAN-D4": 10.46, "B2GP-PLYP-D3(BJ)": 10.85}], "agreement": {"margin": 0.05, "all methods": {"on_each_member's_sign": {"agree": 3, "disagree": 0}, "on_each_pair's_order": {"agree": 2, "disagree": 1}}, "PBE0-D3(BJ) against ωB97M-V": {"on_each_member's_sign": {"agree": 3, "disagree": 0}, "on_each_pair's_order": {"agree": 2, "disagree": 0, "too_close_to_tell": 1}, "mean_difference": -0.0667, "mean_absolute_difference_as_percent_of_the_mean_size": 1.1, "mean_absolute_difference_in_changes_between_members_as_percent_of_their_mean_size": 34.4}, "r²SCAN-D4 against ωB97M-V": {"on_each_member's_sign": {"agree": 3, "disagree": 0}, "on_each_pair's_order": {"agree": 2, "disagree": 1}, "mean_difference": -0.12, "mean_absolute_difference_as_percent_of_the_mean_size": 1.5, "mean_absolute_difference_in_changes_between_members_as_percent_of_their_mean_size": 52.5}, "B2GP-PLYP-D3(BJ) against ωB97M-V": {"on_each_member's_sign": {"agree": 3, "disagree": 0}, "on_each_pair's_order": {"agree": 3, "disagree": 0}, "mean_difference": 0.163, "mean_absolute_difference_as_percent_of_the_mean_size": 1.5, "mean_absolute_difference_in_changes_between_members_as_percent_of_their_mean_size": 18.0}}}, {"quantity": "the threshold at 0 K of dissociative attachment, with the electron on what remains, in eV", "methods_and_checks": ["A threshold is the least energy that an electron has to bring for the parts at rest, with no barrier or resonance calculated, and a negative one means that the step gives out energy. Single points in PySCF, in a triple-zeta basis with diffuse functions (quadruple zeta for CCSD(T)), on ωB97X-D3(BJ) structures, with a shared spin–orbit shift and, unless the value is vertical, zero-point energy. A member may never have been made. Each ion has the lowest form that any start reached. Other isomers weren't searched for, and may lie lower. Thresholds of attachment aren't checked against measurements."], "members": [{"member": "e⁻ + HfCp2 → HfCp⁻ + Cp", "note": "The singlet of HfCp2 lies too close to its triplet to be sure of its spin. In the reference determinant of B2GP-PLYP-D3(BJ), HfCp⁻ is a mixture of spins (⟨S²⟩ is 2.36, against 2.00 for a pure triplet), which makes B2GP-PLYP-D3(BJ) less sure.", "ωB97M-V": 4.28, "PBE0-D3(BJ)": 4.15, "r²SCAN-D4": 4.12, "B2GP-PLYP-D3(BJ)": 4.48}, {"member": "e⁻ + HfCp2Br → HfCpBr⁻ + Cp", "ωB97M-V": 3.91, "PBE0-D3(BJ)": 3.91, "r²SCAN-D4": 3.79, "B2GP-PLYP-D3(BJ)": 4.04}, {"member": "e⁻ + HfCp2Br2 → HfCpBr2⁻ + Cp", "note": "The methods disagree on the spin of HfCpBr2⁻: the triplet is lower in PBE0-D3(BJ) and r²SCAN-D4, by up to 0.10 eV. The relaxed HfCpBr2⁻ is taken as the singlet in every method.", "ωB97M-V": 3.2, "PBE0-D3(BJ)": 3.13, "r²SCAN-D4": 2.96, "B2GP-PLYP-D3(BJ)": 3.35}], "agreement": {"margin": 0.05, "all methods": {"on_each_member's_sign": {"agree": 3, "disagree": 0}, "on_each_pair's_order": {"agree": 3, "disagree": 0}}, "PBE0-D3(BJ) against ωB97M-V": {"on_each_member's_sign": {"agree": 3, "disagree": 0}, "on_each_pair's_order": {"agree": 3, "disagree": 0}, "mean_difference": -0.0667, "mean_absolute_difference_as_percent_of_the_mean_size": 1.8, "mean_absolute_difference_in_changes_between_members_as_percent_of_their_mean_size": 12.0}, "r²SCAN-D4 against ωB97M-V": {"on_each_member's_sign": {"agree": 3, "disagree": 0}, "on_each_pair's_order": {"agree": 3, "disagree": 0}, "mean_difference": -0.173, "mean_absolute_difference_as_percent_of_the_mean_size": 4.6, "mean_absolute_difference_in_changes_between_members_as_percent_of_their_mean_size": 11.1}, "B2GP-PLYP-D3(BJ) against ωB97M-V": {"on_each_member's_sign": {"agree": 3, "disagree": 0}, "on_each_pair's_order": {"agree": 3, "disagree": 0}, "mean_difference": 0.16, "mean_absolute_difference_as_percent_of_the_mean_size": 4.2, "mean_absolute_difference_in_changes_between_members_as_percent_of_their_mean_size": 6.5}}}]}